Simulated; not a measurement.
{"formula": "CsKBi2O4", "space_group": "C2", "property": "electric field gradients and quadrupole couplings", "method": {"name": "r²SCAN", "program": "dft", "known_error": "In our tests on 74 crystals, 83 quadrupole couplings of various elements lay typically 10% from the measured ones, and within 25% four times in five, though small ones can be far off."}, "notes": ["The gradients are for atoms at rest. Vzz is the tensor's principal value of largest size. A coupling is the size of eQVzz/h, for the isotope's tabulated quadrupole moment Q (Stone, IAEA, INDC(NDS)-0833, 2021, and for Bi arXiv:2503.19488). A site's number counts its element's sites in the structure's order. The gradients are calculated with harder PAW data than usual, which can change the gradients at elements other than Bi by about a tenth.", "Spin–orbit coupling is left out, which can move the gradients at and beside Bi. In our tests it moved some heavy elements' by next to nothing, and Bi's in Bi₂Se₃ by over half.", "The remaining notes are on the crystal's structure and ground state.", "With spin–orbit coupling a gap in r²SCAN is usually too narrow, so it needn't be nearer the real one than the gap without."], "caution": "Some of these results are doubtful; see the notes after them.", "values": {"sites": {"Cs": {"Vzz_1e21_V_per_m2": 10.3, "asymmetry": 0.83, "isotope": "133Cs", "quadrupole_coupling_size_MHz": 0.85, "highest_NQR_line_MHz": 0.169}, "K": {"Vzz_1e21_V_per_m2": -2.71, "asymmetry": 0.11, "isotope": "39K", "quadrupole_coupling_size_MHz": 3.96, "highest_NQR_line_MHz": 1.98}, "Bi1": {"Vzz_1e21_V_per_m2": -64.6, "asymmetry": 0.84, "Vzz_axis": "along b", "isotope": "209Bi", "quadrupole_coupling_size_MHz": 659, "highest_NQR_line_MHz": 103}, "Bi2": {"Vzz_1e21_V_per_m2": -63.2, "asymmetry": 0.94, "Vzz_axis": "along b", "isotope": "209Bi", "quadrupole_coupling_size_MHz": 645, "highest_NQR_line_MHz": 99.4}, "O1": {"Vzz_1e21_V_per_m2": 7.88, "asymmetry": 0.22, "isotope": "17O", "quadrupole_coupling_size_MHz": 4.88, "highest_NQR_line_MHz": 1.45}, "O2": {"Vzz_1e21_V_per_m2": 8.09, "asymmetry": 0.59, "isotope": "17O", "quadrupole_coupling_size_MHz": 5.01, "highest_NQR_line_MHz": 1.42}}}, "structure": {"cell": {"a": 8.121, "b": 8.906, "c": 5.963, "beta": 123.96}, "sites": [["Cs", "2a", 0, 0, 0], ["K", "2b", 0, 0.2687, 0.5], ["Bi", "2a", 0, 0.5499, 0], ["Bi", "2b", 0, 0.7366, 0.5], ["O", "4c", 0.1809, 0.5895, 0.4605], ["O", "4c", 0.1842, 0.699, 0.9696]], "relaxed_in": "r²SCAN", "starting_structure": "a calculated one from the Open Quantum Materials Database"}, "ground_state": {"method": "r²SCAN", "program": "dft", "energy_above_hull_meV_per_atom": 28, "magnetic_order": "none"}, "notes_on_the_results": {"notes": ["By Löwdin's projections, Bi1's p orbital along the axis of Vzz holds 0.83 electrons, and the two across it 0.55 each on average; Bi2's p orbital along the axis of Vzz holds 0.79 electrons, and the two across it 0.55 each on average. These counts move charge from anions to cations, so they compare only between sites with like neighbours, and to about 0.03 electron. In our tests such counts followed large changes of a gradient, but not always those of about 10%.", "Where the asymmetry is near 1, Vzz's sign and axis say little.", "The remaining notes are on the crystal's structure and ground state.", "Without spin–orbit coupling, a wide gap in r²SCAN of an oxide of Bi is typically within about 10% of the measured edge of absorption."]}, "run_times": {"this_property": ["r²SCAN single point with electric field gradients (8 atoms, 252 k-points, 800 eV cutoff): 55 s on 4 vCPUs (Intel Xeon).", "r²SCAN single point (8 atoms, 252 k-points): 34 s on 4 vCPUs (Intel Xeon).", "Together these used 5.9 vCPU-minutes."]}}